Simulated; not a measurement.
{"subject": "A step of wet etching: the Si–O bond of SiF₃–OSi(CH₃)₃, attacked in water by H₃O⁺ (hydrolysis), with 3 further water molecules", "context": "The cluster is a free molecule that stands for one site of a silylated oxide or low-k film, with no lattice to hold it. The etchant is met in acid baths. Clusters and etchants are crossed systematically, so this needn't be a workable etch, and one step's rate isn't a film's etch rate.", "cluster_smiles": "C[Si](C)(C)[O:2][Si:1](F)(F)F", "etchant_smiles": "[OH3+:3]", "numbered_atoms": "1 is the centre, 2 leaves it, and 3 or an atom like it attacks. Protons on N, O, S and halogens are free to move, so the names are of the starting forms.", "total_charge": 1, "method": {"search": "A learned potential (OrbMol-v2), with a correction for the solvent that we fitted to DFT, searched at random for the complexes, intermediates and saddles, with protons passing directly or by way of the other molecules. It kept only paths on which the named etchant breaks the named bond, though a water may bind the centre too, and which leave the cluster's other bonds whole. So an attack by another of the molecules, on another bond or on a capping group may be faster. Most of that search ran on a quicker network that we taught to copy the potential, which then refined the lowest. All structures are closed shells, so no path by way of radicals, or of the solid's own electrons and holes, was searched.", "structures_and_vibrations": "B3LYP-D4 in PySCF, in a C-PCM continuum of water with SMD's radii (but at least 2 Å for metals), then converged the lowest candidates, followed each saddle downhill to both its ends by relaxations in short steps, and gave the vibrations, by differences of its forces. Its basis is def2-SVP on H to F, and def2-TZVP on heavier atoms without the main groups' f functions, with diffuse functions on N, chalcogens and halogens. Every structure, vibration and energy here is from DFT or beyond. ", "energies": "Final energies are single points by PySCF, in the def2-TZVPD basis with density fitting, in SMD's continuum of water at 25 °C, with SMD18's radii for Br and I and at least 2 Å for each metal. Elements past Kr have def2's scalar-relativistic core potentials, and there is no other relativity, no spin–orbit coupling and no counterpoise correction. The second continuum is C-PCM, with 1.2 times the van der Waals radii (1.32 Å for H, and at least 2.4 Å for metals) and no surface tensions. The values in a vacuum are on the same structures. There most ions with two or more negative charges don't bind their last electrons, which only the basis holds in. CCSD(T) is a composite estimate of its basis limit in a vacuum, with ωB97M-V's solvation energy added: Hartree–Fock in quadruple zeta, MP2's correlation extrapolated from triple and quadruple zeta (both by PySCF), and Psi4's DLPNO-CCSD(T) less its local MP2 in triple zeta, with its normal cut-offs, but for a tight one on pairs and looser ones on triples. The bases are jun-cc-pV(n+d)Z for H, B to F and Al to Cl, cc-pwCVnZ for the d block, and aug-cc-pwCVnZ less its highest diffuse shell for the heavier p block, with core potentials from Cu on. The d block's outer cores and the heavier p block's d shells are correlated, and other cores are frozen. On 14 small reactions of ours, the local approximation was 0.014 eV (0.6% of their mean size) from canonical CCSD(T) on average, and at most 0.04 eV (3%), and bound every complex a little too weakly.", "charges_and_bond_orders": "Charges, Wiberg's bond orders (both in intrinsic atomic orbitals) and frontier levels are ωB97M-V's in SMD. Atoms are numbered by their lines in that point's own structure, and angles are in degrees.", "free_energies": "A free energy adds to each method's energy the zero-point and thermal terms of a rigid rotor and harmonic oscillator, with Grimme's free-rotor entropy for soft modes, at 1 mol/L. Each state is the lowest arrangement that was found for it, with no symmetry number or entropy of conformers, so values are for one bond. Changes of conformer and of hydrogen bonds, the moves of protons away from an intermediate's centre or within the reactants' and products' complexes, and a metal's uptake of water are all taken to be fast.", "barriers_and_rates": "The barrier is the largest rise in free energy along the path, from the separate reactants, their complex, or any intermediate that is reached before that rise's top. B3LYP-D4, with estimated thermal terms, judges which minima off the path are so reached. But where such a minimum seemed deep enough to raise the barrier, and its way in lay within about 30 kJ/mol of that top, ωB97M-V at 25 °C settles it for all methods. Every method's barrier is along the path that is lowest by ωB97M-V, which needn't be its own lowest. Rates are Eyring's, with no tunnelling or recrossing. The continuum is that of pure water at 25 °C at every temperature, which is a rough stand-in for a hot or concentrated bath, and its own entropy is counted in the energy. Bringing molecules together costs a gas's entropy here, so a barrier from the separate reactants probably grows too fast with temperature, by roughly 15 kJ/mol in 100 K, and these rates give no reliable activation energy."}, "known_errors": "These calculations missed their check against measurements, in every method. On 31 measured rates of molecules in water, ωB97M-V's barriers are 13 kJ/mol (17%) off on average, which is over a hundredfold in rate. It orders 49 of 53 clearly different pairs of molecules' rates rightly, but its differences are about as far off as the measured ones are large. Against 19 etch rates of Si, Ge and their compounds, each taken as one site's barrier, it's 27 kJ/mol (30%) off, and orders only 16 of 21 clear pairs rightly, so it doesn't predict selectivities. Its 22 activation energies are 30 kJ/mol (51%) too low on average. No molecule tested an oxidation, fluoride's attack on Si, or any bond of Si or Ge but Si–O, and nothing tested HfO₂, ZrO₂, a low-k film or any III–V compound but AlN. For Si–O bonds, ωB97M-V's barriers are 13 kJ/mol (19%) too high on average for four methylsiloxanes with H₃O⁺ and OH⁻, but 30 (30%) too low against six etch rates of silica. Water's own path also runs in such a bath, so a barrier above water's doesn't mean that this etchant slows the step. In our own tests, three new searches in place of the one, with an earlier and less thorough way of following them up, moved 102 barriers by 4 kJ/mol (6%) on average, 13 of them by over 10, and by at most 26. Converging and vibrating the structures again in a triple-zeta basis on every atom moved 21 smaller cases' barriers by 1.2 kJ/mol (1.4%) on average, and by at most 4. The forces leave out the grid's response. Adding it, on a finer grid, moved 34 structures' free energies by 0.3 kJ/mol on average (0.4% of a typical barrier), and by at most 3.", "separate_reactants": {"about": "The zero of every level is the cluster alone at 1 mol/L, and the etchant together with its waters at 1 mol/L, each in the continuum.", "cluster": {"centre": "Si6", "centre's_charge": 2.14, "centre's_neighbours": [{"atoms": "Si6–O5", "group": "O(Si), which leaves", "length_ang": 1.567, "bond_order": 0.84, "charge": -1.01, "hydrogen_bonds_accepted": 0}, {"atoms": "Si6–F7", "group": "F", "length_ang": 1.59, "bond_order": 0.65, "charge": -0.57, "hydrogen_bonds_accepted": 0, "angle_from_the_leaving_atom": 113}, {"atoms": "Si6–F8", "group": "F", "length_ang": 1.588, "bond_order": 0.66, "charge": -0.57, "hydrogen_bonds_accepted": 0, "angle_from_the_leaving_atom": 112}, {"atoms": "Si6–F9", "group": "F", "length_ang": 1.59, "bond_order": 0.65, "charge": -0.57, "hydrogen_bonds_accepted": 0, "angle_from_the_leaving_atom": 113}], "highest_filled_eV": -10.622, "lowest_empty_eV": 0.702}, "etchant_with_its_waters": {"molecules": "H₃O⁺ + 3 H₂O", "highest_filled_eV": -12.24, "imaginary_modes_counted_as_real_per_cm": ["30i"]}}, "mechanism": "associative: the centre takes a new group, and the bond breaks afterwards", "lowest_path_found": [{"point": "the reactants' complex", "molecules": "Si₂C₃H₉OF₃ + H₃O⁺ + 3 H₂O", "free_energy_at_25_C_kJ_per_mol": {"ωB97M-V": 39.0, "PBE0-D3(BJ)": 39.1, "r²SCAN-D4": 36.6, "LC-ωPBE-D3(BJ)": 40.9, "ωB97M-V in C-PCM": 48.4}, "energy_without_thermal_terms_by_ωB97M-V_kJ_per_mol": -28.3, "centre": "Si6", "centre's_charge": 2.12, "centre's_neighbours": [{"atoms": "Si6–O5", "group": "O(Si), which leaves", "length_ang": 1.581, "bond_order": 0.81, "charge": -1.0, "hydrogen_bonds_accepted": 1}, {"atoms": "Si6–F7", "group": "F", "length_ang": 1.586, "bond_order": 0.66, "charge": -0.56, "hydrogen_bonds_accepted": 0, "angle_from_the_leaving_atom": 115}, {"atoms": "Si6–F8", "group": "F", "length_ang": 1.585, "bond_order": 0.66, "charge": -0.56, "hydrogen_bonds_accepted": 0, "angle_from_the_leaving_atom": 113}, {"atoms": "Si6–F9", "group": "F", "length_ang": 1.594, "bond_order": 0.65, "charge": -0.57, "hydrogen_bonds_accepted": 0, "angle_from_the_leaving_atom": 110}]}, {"point": "held point 1", "what": "No lower saddle was found for this part, in which Si6–O11 forms. In its place this is the structure relaxed with Si6–O11 held apart, from which DFT falls to the bonded side when it's let go.", "force_left_on_that_bond_eV_per_ang": 0.03, "free_energy_at_25_C_kJ_per_mol": {"ωB97M-V": 56.1, "PBE0-D3(BJ)": 55.7, "r²SCAN-D4": 53.7, "LC-ωPBE-D3(BJ)": 57.4, "ωB97M-V in C-PCM": 77.6}, "energy_without_thermal_terms_by_ωB97M-V_kJ_per_mol": -10.5, "centre": "Si6", "centre's_charge": 2.12, "centre's_neighbours": [{"atoms": "Si6–O5", "group": "O(Si), which leaves", "length_ang": 1.586, "bond_order": 0.81, "charge": -1.0, "hydrogen_bonds_accepted": 1}, {"atoms": "Si6–F7", "group": "F", "length_ang": 1.584, "bond_order": 0.66, "charge": -0.56, "hydrogen_bonds_accepted": 0, "angle_from_the_leaving_atom": 111}, {"atoms": "Si6–F8", "group": "F", "length_ang": 1.585, "bond_order": 0.66, "charge": -0.56, "hydrogen_bonds_accepted": 0, "angle_from_the_leaving_atom": 114}, {"atoms": "Si6–F9", "group": "F", "length_ang": 1.589, "bond_order": 0.66, "charge": -0.57, "hydrogen_bonds_accepted": 0, "angle_from_the_leaving_atom": 112}, {"atoms": "Si6–O11", "group": "OH₂", "length_ang": 3.369, "bond_order": 0, "charge": -0.82, "hydrogen_bonds_accepted": 0, "angle_from_the_leaving_atom": 77}], "other_imaginary_modes_counted_as_real_per_cm": ["7i"]}, {"point": "intermediate 1", "what": "an adduct", "molecules": "Si₂C₃H₁₁O₂F₃ + H₃O⁺ + 2 H₂O", "free_energy_at_25_C_kJ_per_mol": {"ωB97M-V": 55.7, "PBE0-D3(BJ)": 57.1, "r²SCAN-D4": 52.5, "LC-ωPBE-D3(BJ)": 56.0, "ωB97M-V in C-PCM": 72.5}, "energy_without_thermal_terms_by_ωB97M-V_kJ_per_mol": -22.1, "centre": "Si6", "centre's_charge": 2.04, "centre's_neighbours": [{"atoms": "Si6–O5", "group": "O(Si), which leaves", "length_ang": 1.628, "bond_order": 0.72, "charge": -1.0, "hydrogen_bonds_accepted": 1}, {"atoms": "Si6–F7", "group": "F", "length_ang": 1.619, "bond_order": 0.62, "charge": -0.59, "hydrogen_bonds_accepted": 0, "angle_from_the_leaving_atom": 120}, {"atoms": "Si6–F8", "group": "F", "length_ang": 1.617, "bond_order": 0.62, "charge": -0.58, "hydrogen_bonds_accepted": 0, "angle_from_the_leaving_atom": 121}, {"atoms": "Si6–F9", "group": "F", "length_ang": 1.657, "bond_order": 0.56, "charge": -0.61, "hydrogen_bonds_accepted": 0, "angle_from_the_leaving_atom": 97}, {"atoms": "Si6–O13", "group": "OH₂", "length_ang": 1.936, "bond_order": 0.38, "charge": -0.69, "hydrogen_bonds_accepted": 0, "angle_from_the_leaving_atom": 86}]}, {"point": "saddle 1", "what": "Between the two ends of its descents, H30 moves from O12 to O13.", "unstable_mode_per_cm": "63i", "that_mode_mostly_changes": ["O13–H30", "Si6–O12"], "free_energy_at_25_C_kJ_per_mol": {"ωB97M-V": 75.6, "PBE0-D3(BJ)": 75.1, "r²SCAN-D4": 70.5, "LC-ωPBE-D3(BJ)": 73.8, "ωB97M-V in C-PCM": 92.3}, "energy_without_thermal_terms_by_ωB97M-V_kJ_per_mol": -3.9, "centre": "Si6", "centre's_charge": 2.04, "centre's_neighbours": [{"atoms": "Si6–O5", "group": "O(Si), which leaves", "length_ang": 1.646, "bond_order": 0.67, "charge": -0.98, "hydrogen_bonds_accepted": 1}, {"atoms": "Si6–F7", "group": "F", "length_ang": 1.656, "bond_order": 0.56, "charge": -0.61, "hydrogen_bonds_accepted": 0, "angle_from_the_leaving_atom": 104}, {"atoms": "Si6–F8", "group": "F", "length_ang": 1.653, "bond_order": 0.57, "charge": -0.61, "hydrogen_bonds_accepted": 0, "angle_from_the_leaving_atom": 101}, {"atoms": "Si6–F9", "group": "F", "length_ang": 1.648, "bond_order": 0.6, "charge": -0.6, "hydrogen_bonds_accepted": 0, "angle_from_the_leaving_atom": 107}, {"atoms": "Si6–O12", "group": "OH₂", "length_ang": 1.801, "bond_order": 0.49, "charge": -0.7, "hydrogen_bonds_accepted": 0, "angle_from_the_leaving_atom": 105}], "other_changing_bonds": [{"atoms": "O12–H30", "length_ang": 1.063, "bond_order": 0.58}, {"atoms": "O13–H30", "length_ang": 1.424, "bond_order": 0.25}]}, {"point": "intermediate 2", "what": "an adduct", "molecules": "Si₂C₃H₁₀O₂F₃⁻ + 2 H₃O⁺ + H₂O", "free_energy_at_25_C_kJ_per_mol": {"ωB97M-V": 66.3, "PBE0-D3(BJ)": 67.1, "r²SCAN-D4": 59.0, "LC-ωPBE-D3(BJ)": 66.3, "ωB97M-V in C-PCM": 88.0}, "energy_without_thermal_terms_by_ωB97M-V_kJ_per_mol": -13.8, "centre": "Si6", "centre's_charge": 2.01, "centre's_neighbours": [{"atoms": "Si6–O5", "group": "O(Si), which leaves", "length_ang": 1.674, "bond_order": 0.65, "charge": -0.96, "hydrogen_bonds_accepted": 1}, {"atoms": "Si6–F7", "group": "F", "length_ang": 1.687, "bond_order": 0.51, "charge": -0.65, "hydrogen_bonds_accepted": 0, "angle_from_the_leaving_atom": 91}, {"atoms": "Si6–F8", "group": "F", "length_ang": 1.637, "bond_order": 0.6, "charge": -0.6, "hydrogen_bonds_accepted": 0, "angle_from_the_leaving_atom": 118}, {"atoms": "Si6–F9", "group": "F", "length_ang": 1.691, "bond_order": 0.51, "charge": -0.63, "hydrogen_bonds_accepted": 0, "angle_from_the_leaving_atom": 93}, {"atoms": "Si6–O12", "group": "OH", "length_ang": 1.695, "bond_order": 0.64, "charge": -0.82, "hydrogen_bonds_accepted": 1, "angle_from_the_leaving_atom": 121}]}, {"point": "saddle 2", "what": "Between the two ends of its descents, H24 moves from O10 to O5.", "unstable_mode_per_cm": "393i", "that_mode_mostly_changes": ["O5–H24", "O10–H24"], "free_energy_at_25_C_kJ_per_mol": {"ωB97M-V": 67.5, "PBE0-D3(BJ)": 67.3, "r²SCAN-D4": 57.7, "LC-ωPBE-D3(BJ)": 66.3, "ωB97M-V in C-PCM": 85.5}, "energy_without_thermal_terms_by_ωB97M-V_kJ_per_mol": -2.1, "centre": "Si6", "centre's_charge": 2.02, "centre's_neighbours": [{"atoms": "Si6–O5", "group": "O(Si), which leaves", "length_ang": 1.7, "bond_order": 0.61, "charge": -0.9, "hydrogen_bonds_accepted": 1}, {"atoms": "Si6–F7", "group": "F", "length_ang": 1.63, "bond_order": 0.61, "charge": -0.59, "hydrogen_bonds_accepted": 0, "angle_from_the_leaving_atom": 118}, {"atoms": "Si6–F8", "group": "F", "length_ang": 1.689, "bond_order": 0.5, "charge": -0.61, "hydrogen_bonds_accepted": 1, "angle_from_the_leaving_atom": 91}, {"atoms": "Si6–F9", "group": "F", "length_ang": 1.691, "bond_order": 0.52, "charge": -0.64, "hydrogen_bonds_accepted": 0, "angle_from_the_leaving_atom": 90}, {"atoms": "Si6–O11", "group": "OH", "length_ang": 1.677, "bond_order": 0.67, "charge": -0.84, "hydrogen_bonds_accepted": 1, "angle_from_the_leaving_atom": 121}], "other_changing_bonds": [{"atoms": "O5–H24", "length_ang": 1.249, "bond_order": 0.37}, {"atoms": "O10–H24", "length_ang": 1.178, "bond_order": 0.45}]}, {"point": "intermediate 3", "what": "an adduct", "molecules": "Si₂C₃H₁₁O₂F₃ + H₃O⁺ + 2 H₂O", "free_energy_at_25_C_kJ_per_mol": {"ωB97M-V": 54.7, "PBE0-D3(BJ)": 54.3, "r²SCAN-D4": 49.7, "LC-ωPBE-D3(BJ)": 53.2, "ωB97M-V in C-PCM": 66.0}, "energy_without_thermal_terms_by_ωB97M-V_kJ_per_mol": -17.2, "centre": "Si6", "centre's_charge": 2.04, "centre's_neighbours": [{"atoms": "Si6–O5", "group": "OH(Si), which leaves", "length_ang": 1.851, "bond_order": 0.43, "charge": -0.82, "hydrogen_bonds_accepted": 0}, {"atoms": "Si6–F7", "group": "F", "length_ang": 1.622, "bond_order": 0.6, "charge": -0.59, "hydrogen_bonds_accepted": 0, "angle_from_the_leaving_atom": 87}, {"atoms": "Si6–F8", "group": "F", "length_ang": 1.623, "bond_order": 0.61, "charge": -0.59, "hydrogen_bonds_accepted": 0, "angle_from_the_leaving_atom": 87}, {"atoms": "Si6–F9", "group": "F", "length_ang": 1.668, "bond_order": 0.56, "charge": -0.62, "hydrogen_bonds_accepted": 0, "angle_from_the_leaving_atom": 178}, {"atoms": "Si6–O10", "group": "OH", "length_ang": 1.656, "bond_order": 0.7, "charge": -0.87, "hydrogen_bonds_accepted": 1, "angle_from_the_leaving_atom": 88}], "imaginary_modes_counted_as_real_per_cm": ["221i"]}, {"point": "saddle 3", "what": "Between the two ends of its descents, Si6–O5 breaks.", "unstable_mode_per_cm": "23i", "that_mode_mostly_changes": ["O5–Si6"], "free_energy_at_25_C_kJ_per_mol": {"ωB97M-V": 72.9, "PBE0-D3(BJ)": 75.1, "r²SCAN-D4": 68.4, "LC-ωPBE-D3(BJ)": 77.1, "ωB97M-V in C-PCM": 88.5}, "energy_without_thermal_terms_by_ωB97M-V_kJ_per_mol": 0.7, "centre": "Si6", "centre's_charge": 2.09, "centre's_neighbours": [{"atoms": "Si6–O5", "group": "OH(Si), which leaves", "length_ang": 2.466, "bond_order": 0.15, "charge": -0.84, "hydrogen_bonds_accepted": 1}, {"atoms": "Si6–F7", "group": "F", "length_ang": 1.591, "bond_order": 0.64, "charge": -0.57, "hydrogen_bonds_accepted": 0, "angle_from_the_leaving_atom": 77}, {"atoms": "Si6–F8", "group": "F", "length_ang": 1.592, "bond_order": 0.64, "charge": -0.57, "hydrogen_bonds_accepted": 0, "angle_from_the_leaving_atom": 77}, {"atoms": "Si6–F9", "group": "F", "length_ang": 1.607, "bond_order": 0.62, "charge": -0.59, "hydrogen_bonds_accepted": 0, "angle_from_the_leaving_atom": 177}, {"atoms": "Si6–O13", "group": "OH", "length_ang": 1.607, "bond_order": 0.81, "charge": -0.89, "hydrogen_bonds_accepted": 0, "angle_from_the_leaving_atom": 82}], "other_imaginary_modes_counted_as_real_per_cm": ["12i"]}, {"point": "the products' complex", "molecules": "SiC₃H₁₁O⁺ + SiHOF₃ + 3 H₂O", "free_energy_at_25_C_kJ_per_mol": {"ωB97M-V": 58.6, "PBE0-D3(BJ)": 54.3, "r²SCAN-D4": 52.4, "LC-ωPBE-D3(BJ)": 59.4, "ωB97M-V in C-PCM": 67.0}, "energy_without_thermal_terms_by_ωB97M-V_kJ_per_mol": -6.6, "centre": "Si6", "centre's_charge": 2.12, "centre's_neighbours": [{"atoms": "Si6–O5", "group": "OH₂(Si), which leaves", "length_ang": 3.522, "bond_order": 0, "charge": -0.72, "hydrogen_bonds_accepted": 0}, {"atoms": "Si6–F7", "group": "F", "length_ang": 1.589, "bond_order": 0.65, "charge": -0.57, "hydrogen_bonds_accepted": 0}, {"atoms": "Si6–F8", "group": "F", "length_ang": 1.589, "bond_order": 0.65, "charge": -0.57, "hydrogen_bonds_accepted": 0}, {"atoms": "Si6–F9", "group": "F", "length_ang": 1.588, "bond_order": 0.65, "charge": -0.57, "hydrogen_bonds_accepted": 0}, {"atoms": "Si6–O10", "group": "OH", "length_ang": 1.581, "bond_order": 0.87, "charge": -0.93, "hydrogen_bonds_accepted": 0}]}], "barrier": {"at_25_C_kJ_per_mol": {"ωB97M-V": 75.6, "PBE0-D3(BJ)": 75.1, "r²SCAN-D4": 70.5, "LC-ωPBE-D3(BJ)": 77.1, "ωB97M-V in C-PCM": 92.3}, "range_over_the_methods_kJ_per_mol": 21.8, "that_range_as_percent_of_ωB97M-V's_barrier": 29, "by_ωB97M-V_it_runs": "from the separate reactants to saddle 1", "its_parts_by_ωB97M-V_kJ_per_mol": {"energy_in_a_vacuum": 71.8, "the_continuum": -75.7, "zero_point_energy": 14.5, "thermal_enthalpy": -7.9, "minus_T_times_entropy": 73.0}, "the_same_rise_by_the_structures'_B3LYP-D4_kJ_per_mol": 75.2}, "rates": [{"celsius": 25, "barrier_by_ωB97M-V_kJ_per_mol": 75.6, "log10_of_the_rate_per_second_with_1_mol_per_L_of_etchant": {"ωB97M-V": -0.5, "PBE0-D3(BJ)": -0.4, "r²SCAN-D4": 0.4, "LC-ωPBE-D3(BJ)": -0.7, "ωB97M-V in C-PCM": -3.4}, "log10_of_the_dilute_rate_constant_from_the_separate_reactants_by_ωB97M-V_L_per_mol_s": -0.5}, {"celsius": 80, "barrier_by_ωB97M-V_kJ_per_mol": 88.5, "log10_of_the_rate_per_second_with_1_mol_per_L_of_etchant": {"ωB97M-V": -0.2, "PBE0-D3(BJ)": -0.1, "r²SCAN-D4": 0.5, "LC-ωPBE-D3(BJ)": -0.3, "ωB97M-V in C-PCM": -2.7}}, {"celsius": 160, "barrier_by_ωB97M-V_kJ_per_mol": 107.1, "log10_of_the_rate_per_second_with_1_mol_per_L_of_etchant": {"ωB97M-V": 0.0, "PBE0-D3(BJ)": 0.1, "r²SCAN-D4": 0.7, "LC-ωPBE-D3(BJ)": 0.2, "ωB97M-V in C-PCM": -2.0}}], "net_reaction": {"about": "That bond's reaction with the neutral reagent, between separate molecules in the continuum with no explicit water, each at 1 mol/L but for water, which is pure. Against eight measured equilibria, ωB97M-V's net reactions are 28 kJ/mol (109%) too favourable for the four in which HF replaces a borate's OH, and 6 (47%) off on average for the rest.", "smiles": "C[Si](C)(C)O[Si](F)(F)F + O >> C[Si](C)(C)O + O[Si](F)(F)F", "free_energy_at_25_C_kJ_per_mol": {"ωB97M-V": 12.1, "PBE0-D3(BJ)": 13.1, "r²SCAN-D4": 11.1, "LC-ωPBE-D3(BJ)": 15.2, "CCSD(T)": 12.7, "ωB97M-V in C-PCM": 12.1}, "energy_without_thermal_terms_by_ωB97M-V_kJ_per_mol": 30.1}, "other_saddles_or_held_points": {"about": "These are the structures' own B3LYP-D4 energies, with no thermal terms, above the reactants' complex. None is on the paths above.", "list": [{"between": ["an adduct", "an adduct"], "is_a_saddle": true, "energy_kJ_per_mol": 22.4, "changing_bonds_ang": ["O–H 1.25", "O–H 1.18"]}, {"between": ["intermediate 1", "an adduct"], "is_a_saddle": true, "energy_kJ_per_mol": 34.5, "changing_bonds_ang": ["O–H 1.21", "O–H 1.21"]}, {"between": ["intermediate 3", "intermediate 1"], "is_a_saddle": true, "energy_kJ_per_mol": 37.1, "changing_bonds_ang": ["O–H 1.52", "Si–O 1.79", "O–H 1.03", "O–H 1.40", "O–H 1.07"]}, {"between": ["the reactants' complex", "an adduct"], "is_a_saddle": true, "energy_kJ_per_mol": 45.3, "changing_bonds_ang": ["Si–O 2.04", "Si–O 3.07", "O–H 1.07", "O–H 1.41"]}, {"between": ["intermediate 3", "an adduct"], "is_a_saddle": true, "energy_kJ_per_mol": 47.2, "changing_bonds_ang": ["Si–O 2.92", "O–H 1.32", "O–H 1.12"]}, {"between": ["the products' complex", "an adduct"], "is_a_saddle": true, "energy_kJ_per_mol": 56.0, "changing_bonds_ang": ["O–Si 2.43", "O–H 1.09", "O–H 1.37"]}]}, "starts_in_the_search": 9442, "doubts": ["Some of these results are doubtful; see the notes after them."], "series": ["SiF₃ bound to another Si through O, in which what changes is the group that leaves", "SiF₃–OSi(CH₃)₃ with each etchant"], "structures_ang": {"the separate cluster": ["C 1.600 0.469 -0.942", "Si 0.142 -0.435 -0.227", "C 0.610 -1.481 1.236", "C -0.806 -1.387 -1.507", "O -0.926 0.749 0.353", "Si -1.264 2.105 1.062", "F -1.073 2.047 2.640", "F -2.774 2.532 0.816", "F -0.369 3.318 0.557", "H 1.290 1.130 -1.768", "H 2.099 1.084 -0.174", "H 2.338 -0.249 -1.336", "H 1.304 -2.281 0.927", "H -0.279 -1.954 1.684", "H 1.109 -0.876 2.010", "H -1.126 -0.730 -2.333", "H -1.702 -1.856 -1.069", "H -0.175 -2.185 -1.931"], "the reactants' complex": ["C -0.125 -0.865 3.097", "Si -0.528 0.102 1.564", "C -2.054 1.145 1.756", "C 0.919 1.083 0.940", "O -0.868 -1.068 0.365", "Si -2.020 -1.662 -0.542", "F -3.281 -0.719 -0.727", "F -1.506 -2.106 -1.975", "F -2.605 -2.996 0.103", "O 1.338 -0.054 -2.486", "O 1.709 -1.951 -0.794", "O -1.069 0.780 -2.075", "O 2.961 1.861 -1.903", "H 0.741 -1.526 2.930", "H -0.981 -1.486 3.407", "H 0.122 -0.181 3.927", "H -1.892 1.898 2.545", "H -2.925 0.535 2.044", "H -2.294 1.677 0.821", "H 0.664 1.614 0.010", "H 1.788 0.435 0.744", "H 1.213 1.831 1.694", "H 0.391 0.296 -2.333", "H 1.994 0.694 -2.254", "H 0.923 -1.884 -0.221", "H 1.667 -2.840 -1.184", "H 1.496 -0.830 -1.834", "H -1.103 1.621 -1.590", "H -1.568 0.939 -2.892", "H 3.872 1.698 -2.198", "H 3.020 1.958 -0.939"], "held point 1": ["C 1.060 1.722 -0.277", "Si -0.166 0.876 -1.379", "C 0.235 1.076 -3.181", "C -1.924 1.336 -0.993", "O -0.025 -0.806 -1.040", "Si -0.720 -2.163 -1.479", "F -0.011 -3.411 -0.811", "F -2.265 -2.231 -1.131", "F -0.631 -2.395 -3.049", "O 1.645 0.040 2.875", "O -1.084 -2.185 1.870", "O -0.861 0.532 2.747", "O 2.133 -1.318 0.838", "H 2.081 1.342 -0.442", "H 0.804 1.592 0.784", "H 1.058 2.802 -0.499", "H 1.248 0.707 -3.406", "H 0.188 2.142 -3.460", "H -0.483 0.529 -3.814", "H -2.079 2.413 -1.169", "H -2.631 0.783 -1.633", "H -2.170 1.121 0.060", "H -0.150 -2.442 1.856", "H 0.650 0.301 2.850", "H 2.170 0.859 2.820", "H -1.066 -1.242 2.125", "H 1.853 -0.542 2.014", "H -1.299 0.750 3.587", "H -1.100 1.244 2.131", "H 2.113 -2.270 1.029", "H 1.426 -1.165 0.178"], "intermediate 1": ["C -0.986 -0.802 2.873", "Si -0.158 -1.019 1.222", "C 1.634 -0.524 1.282", "C -0.354 -2.743 0.546", "O -0.889 0.059 0.129", "Si -2.171 -0.014 -0.873", "F -2.208 -1.105 -2.069", "F -3.241 1.195 -0.965", "F -3.155 -0.923 0.102", "O 1.388 0.276 -2.399", "O 2.242 2.243 -0.923", "O 0.251 2.565 0.493", "O -1.124 1.094 -2.066", "H -0.904 0.243 3.216", "H -0.507 -1.446 3.630", "H -2.053 -1.067 2.823", "H 1.757 0.510 1.639", "H 2.184 -1.189 1.969", "H 2.097 -0.604 0.285", "H 0.070 -2.818 -0.469", "H 0.183 -3.459 1.190", "H -1.411 -3.049 0.505", "H 1.553 -0.600 -2.010", "H -1.527 1.339 -2.916", "H 1.720 0.229 -3.312", "H 2.990 1.971 -0.360", "H -0.248 1.723 0.368", "H -0.321 3.269 0.145", "H 1.381 2.421 -0.286", "H -0.195 0.770 -2.255", "H 2.003 1.454 -1.516"], "saddle 1": ["C -0.473 3.272 -0.301", "Si -0.102 1.594 0.408", "C -1.131 1.234 1.914", "C 1.709 1.348 0.761", "O -0.567 0.424 -0.749", "Si 0.033 0.020 -2.227", "F 1.106 1.235 -2.567", "F -0.660 -1.462 -2.457", "F -0.985 0.645 -3.362", "O -0.443 -2.664 1.520", "O -2.183 -1.348 0.233", "O 1.514 -0.943 -1.875", "O 1.373 -3.045 -0.553", "H -0.229 4.057 0.433", "H -1.542 3.361 -0.554", "H 0.115 3.462 -1.213", "H -0.890 1.964 2.705", "H -2.209 1.310 1.699", "H -0.925 0.226 2.308", "H 2.329 1.528 -0.131", "H 1.900 0.321 1.114", "H 2.037 2.045 1.550", "H -0.742 -3.488 1.941", "H -2.596 -1.892 -0.463", "H 0.778 -2.928 0.226", "H -1.605 -0.633 -0.214", "H -1.526 -1.945 0.776", "H -0.113 -2.104 2.244", "H 2.327 -0.456 -1.660", "H 1.463 -1.844 -1.312", "H 2.238 -3.295 -0.191"], "intermediate 2": ["C 1.109 -2.392 -1.381", "Si -0.123 -1.034 -1.715", "C -1.658 -1.735 -2.501", "C 0.662 0.318 -2.724", "O -0.526 -0.423 -0.171", "Si -1.706 0.645 0.349", "F -1.413 0.227 1.957", "F -3.238 0.085 0.493", "F -2.057 1.165 -1.222", "O -0.031 2.840 2.807", "O 0.979 -1.173 1.745", "O -1.303 2.236 0.772", "O 1.685 0.890 3.151", "H 1.386 -2.879 -2.331", "H 0.691 -3.163 -0.714", "H 2.034 -2.001 -0.924", "H -2.398 -0.952 -2.723", "H -1.395 -2.238 -3.447", "H -2.128 -2.482 -1.841", "H -0.049 1.126 -2.950", "H 1.031 -0.094 -3.678", "H 1.523 0.751 -2.189", "H -0.585 2.608 1.922", "H 0.443 3.681 2.671", "H 0.662 2.113 2.952", "H 1.781 -1.589 1.378", "H 1.268 -0.358 2.288", "H 0.362 -0.875 0.959", "H -1.322 2.892 0.058", "H 2.590 1.169 2.921", "H 1.724 0.641 4.092"], "saddle 2": ["C -1.571 2.726 0.386", "Si -0.222 1.447 0.454", "C 1.452 2.247 0.399", "C -0.469 0.292 1.887", "O -0.460 0.538 -1.012", "Si 0.322 -0.835 -1.637", "F 1.488 -0.597 -2.752", "F 1.486 -0.752 -0.416", "F -0.834 -0.924 -2.868", "O -2.276 1.316 -2.420", "O -0.078 -2.377 -1.113", "O 2.501 -2.135 1.726", "O 0.668 -3.654 0.954", "H -1.519 3.351 1.293", "H -2.571 2.265 0.350", "H -1.460 3.389 -0.488", "H 2.265 1.516 0.506", "H 1.590 2.791 -0.550", "H 1.531 2.978 1.221", "H -1.445 -0.214 1.813", "H 0.318 -0.473 1.945", "H -0.459 0.870 2.826", "H -2.441 0.595 -3.057", "H -1.411 0.943 -1.714", "H -3.101 1.441 -1.915", "H -0.783 -2.821 -1.611", "H 0.356 -3.164 0.098", "H 2.323 -1.438 1.062", "H 2.321 -1.725 2.588", "H 1.025 -4.523 0.693", "H 1.455 -3.076 1.354"], "intermediate 3": ["C -1.637 1.506 -0.476", "Si 0.154 1.560 0.011", "C 1.117 2.784 -0.997", "C 0.398 1.760 1.837", "O 0.752 -0.031 -0.401", "Si 2.186 -1.015 0.229", "F 3.002 0.383 0.335", "F 2.156 -1.794 -1.194", "F 3.512 -1.890 0.740", "O 1.225 -1.517 1.481", "O -2.368 -2.219 -0.457", "O -1.423 -1.574 1.675", "O -0.695 -1.219 -2.245", "H -2.175 0.717 0.071", "H -2.109 2.473 -0.237", "H -1.758 1.330 -1.557", "H 1.031 2.557 -2.072", "H 2.183 2.783 -0.724", "H 0.719 3.798 -0.830", "H 1.457 1.681 2.123", "H 0.042 2.762 2.133", "H -0.178 1.012 2.402", "H -0.425 -1.555 1.617", "H 1.649 -2.119 2.113", "H 0.229 -0.494 -1.130", "H -1.762 -1.884 -1.185", "H -2.408 -3.187 -0.540", "H -1.650 -2.218 2.366", "H -1.906 -1.938 0.571", "H -0.214 -1.862 -2.793", "H -1.105 -0.592 -2.866"], "saddle 3": ["C -0.590 2.752 0.801", "Si 0.167 1.073 1.074", "C 2.028 1.135 1.009", "C -0.455 0.285 2.639", "O -0.325 0.054 -0.208", "Si -2.526 -0.018 -1.316", "F -2.911 0.073 0.225", "F -1.902 -1.434 -1.691", "F -3.984 -0.136 -1.983", "O 1.535 -2.986 -1.172", "O 1.540 -0.576 -2.117", "O -0.209 -2.620 0.539", "O -1.950 1.282 -2.064", "H -0.271 3.179 -0.164", "H -1.691 2.704 0.810", "H -0.273 3.443 1.600", "H 2.459 0.125 1.105", "H 2.379 1.572 0.060", "H 2.420 1.753 1.834", "H 0.001 -0.706 2.795", "H -1.549 0.164 2.617", "H -0.198 0.917 3.506", "H 0.780 -2.894 -0.406", "H 1.235 -3.633 -1.836", "H 0.359 -0.113 -0.901", "H 2.387 -0.105 -2.052", "H 1.245 -0.466 -3.036", "H 0.142 -2.684 1.442", "H -0.380 -1.659 0.386", "H -1.053 1.592 -1.869", "H 1.591 -2.074 -1.624"], "the products' complex": ["C -1.481 2.092 -0.886", "Si -1.837 0.428 -0.152", "C -2.901 0.538 1.363", "C -2.413 -0.842 -1.372", "O -0.298 -0.197 0.372", "Si 2.314 0.468 -1.895", "F 3.115 1.042 -3.141", "F 0.976 -0.142 -2.496", "F 1.884 1.719 -1.016", "O 3.225 -0.577 -1.134", "O 1.309 0.746 2.156", "O 0.527 -2.529 0.220", "O 2.793 -1.425 1.278", "H -0.957 2.735 -0.161", "H -0.862 2.009 -1.792", "H -2.428 2.588 -1.157", "H -2.455 1.214 2.111", "H -3.896 0.933 1.099", "H -3.037 -0.453 1.826", "H -2.521 -1.829 -0.895", "H -1.710 -0.932 -2.214", "H -3.397 -0.550 -1.775", "H 0.684 -2.806 -0.697", "H 3.085 -0.906 -0.188", "H 0.278 0.245 1.083", "H 1.690 1.619 1.964", "H 0.953 0.807 3.058", "H 0.003 -1.212 0.264", "H 1.421 -2.380 0.611", "H 3.550 -1.730 1.802", "H 2.388 -0.671 1.766"]}, "notes_on_the_results": {"doubts": ["For intermediate 3: a further imaginary mode of 221i cm⁻¹ remained, though it was pushed along that mode and relaxed again.", "For saddle 3: the surface is so flat that the vibrations don't confirm it as a saddle."]}, "run_times": ["search by a learned potential (OrbMol-v2) plus a model of solvation (31 atoms): 965 s on 32 vCPUs (AMD EPYC).", "convergence of saddles, with the descents to their ends, by B3LYP-D4 in C-PCM water, in PySCF, 12 runs (31 atoms): 569 to 1,758 s each on 8 vCPUs (AMD EPYC, Intel Xeon).", "relaxation of the lowest candidates by B3LYP-D4 in C-PCM water, in PySCF, 7 runs (18 to 31 atoms): 193 to 621 s each on 8 vCPUs (AMD EPYC, Intel Xeon).", "vibrations by B3LYP-D4 in C-PCM water, in PySCF, 9 runs (31 atoms): 598 to 952 s each on 32 vCPUs (AMD EPYC, Intel Xeon).", "def2-TZVPD single points in PySCF, in four functionals in SMD water, and in ωB97M-V also in C-PCM and a vacuum, 11 runs (31 atoms): 588 to 887 s each on 8 vCPUs (AMD EPYC, Intel Xeon).", "search by a learned potential (OrbMol-v2) plus a model of solvation, 3 runs (13 to 18 atoms): 20 to 310 s each on 16 vCPUs (AMD EPYC, Intel Xeon).", "vibrations by B3LYP-D4 in C-PCM water, in PySCF (18 atoms): 258 s on 16 vCPUs (AMD EPYC).", "relaxation of the lowest candidates by B3LYP-D4 in C-PCM water, in PySCF, 4 runs (3 to 15 atoms): 16 to 107 s each on 4 vCPUs (AMD EPYC).", "vibrations by B3LYP-D4 in C-PCM water, in PySCF, 4 runs (3 to 15 atoms): 7 to 264 s each on 4 vCPUs (AMD EPYC, Intel Xeon).", "search by a learned potential (OrbMol-v2) plus a model of solvation, 2 runs (3 to 6 atoms): 10 to 93 s each on 4 vCPUs (AMD EPYC).", "def2-TZVPD single points in PySCF, in four functionals in SMD water, and in ωB97M-V also in C-PCM and a vacuum, 5 runs (3 to 18 atoms): 18 to 209 s each on 4 vCPUs (AMD EPYC)."]}